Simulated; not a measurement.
{"material": "amorphous Zr₃₅Ta₂₈Nb₂₇Ge₁₀ oxide", "nominal_atomic_percent": {"Ge": 3.05, "Nb": 8.24, "O": 69.47, "Ta": 8.55, "Zr": 10.69}, "how_its_cells_were_made": "The learned potential PET-MAD-S 1.6 cooled 6 melts of about 99 atoms (starting temperature 4200 to 4500 K) at 92 to 98 K/ps, with its pressure corrected to DFT's, to 45% of their starting temperature, and then to 300 K in a few ps. VASP, in r²SCAN+rVV10 without spin, then relaxed each glass's atoms and volume at 0 K. Springs kept the hot anions from pairing. So fast a quench leaves more disorder than a real glass has, and the composition may really crystallise or unmix.", "cells": 6, "density": {"method": "The volume that VASP's r²SCAN+rVV10 gave after the learned potential's quench.", "known_error": "It was 4% from the measured density (root mean square) in 45 oxide glasses and dense films.", "g_per_cm3": 5.72}, "thermal_conductivity": {"method": "Calculated by the harmonic theory of Allen and Feldman, in r²SCAN+rVV10 without spin, by our plane-wave PAW DFT code. That relaxed each cell's atoms again at its volume, to 0.003 eV/Å, and found its force constants by perturbation theory, at 500 eV and Γ. They were interpolated to 4×4×4 wavevectors, with the long-ranged forces of the Born charges. A mode's diffusivity sums its couplings to the others by the heat flux, and we gave that sum's delta function a Gaussian's standard deviation of 1.1 to 1.2 meV, which is four spacings of the lower half of the modes. The modes have Bose–Einstein statistics, and the structure is frozen at every temperature. Anharmonicity, the long free paths of sound waves, any electrons' heat and a film's interfaces are left out.", "known_error": "It usually reads low, and it failed its check on films. For about 55 bulk oxide glasses at room temperature, it gave a median 0.8 of the measured value, and 0.65 to 1.1 for eight in ten. About a quarter of those were measured as diffusivities, which we multiplied by our own heat capacities. For 19 oxide and nitride films the median was 0.8 too, but that range was 0.5 to 1.6, and it predicted the changes between one laboratory's films no better than assuming none. In–Zn and In–Ga–Zn oxides read 0.45 to 0.75, and no oxide of Hf or Zr could be checked. Other temperatures are nearly unchecked, and the cold values can be much lower still, as Si₃N₄'s was at 100 K.", "numerical_tests": "In tests on three to fourteen oxide cells each, other k-points, a higher cutoff or HSE06 moved the value at 300 K by under 2%. Twice the atoms moved Al₂O₃'s by 2%, and SiO₂'s by −1 ± 8%. VASP's force constants, with our own sum, agreed within 3% in two cells.", "at_300_k_w_per_m_k": 0.812, "its_standard_error_over_the_cells": 0.03, "by_cell_at_300_k_w_per_m_k": {"1": 0.846, "2": 0.652, "3": 0.85, "4": 0.853, "5": 0.796, "6": 0.873}, "thermal_diffusivity_at_300_k_mm2_per_s": 0.354, "by_temperature_w_per_m_k": {"100 K": 0.406, "150 K": 0.562, "200 K": 0.673, "250 K": 0.753, "300 K": 0.812, "400 K": 0.888, "500 K": 0.932, "600 K": 0.958}}, "minimum_thermal_conductivity": {"method": "Cahill and Pohl's formula, for comparison, with the speeds of sound from Voigt's averages of VASP's r²SCAN+rVV10 elastic constants. For those a learned potential proposed how the ions follow a strain.", "known_error": "For about 75 oxides and nitrides, the value at 300 K was a median 1.0 times the measured one, and 0.7 to 1.6 for eight in ten. Such cells' Young's moduli average about a fifth under the measured ones, so the speeds are probably a tenth low.", "longitudinal_and_transverse_speeds_km_per_s": [4.86, 2.58], "at_300_k_w_per_m_k": 0.89, "at_high_temperature_w_per_m_k": 0.99}, "thermodynamics": {"method": "Our harmonic sums over the same r²SCAN+rVV10 modes of our DFT code, at constant volume.", "known_error": "They weren't checked against measurements. They leave out anharmonicity, expansion, the glass transition and the configurational entropy.", "heat_capacity_j_per_g_k": {"100 K": 0.164, "150 K": 0.249, "200 K": 0.314, "250 K": 0.363, "300 K": 0.399, "400 K": 0.447, "500 K": 0.476, "600 K": 0.493}, "vibrational_entropy_at_300_k_j_per_k_and_mole_of_atoms": 19.3, "zero_point_energy_mev_per_atom": 71.6}, "vibrations": {"method": "Our sums over the same harmonic r²SCAN+rVV10 modes and Allen–Feldman diffusivities of our DFT code, with the cells pooled. A participation ratio is 1 where all atoms share a mode's energy equally.", "known_error": "They weren't checked against measurements. In four cells of various glasses, VASP's wavenumbers agreed within about 5 cm⁻¹ (root mean square). So small a cell describes the lowest band poorly, and overstates a localised mode's participation ratio.", "columns": ["per cent of the modes", "their mean diffusivity in mm²/s", "per cent of the conductivity at 300 K", "their mean participation ratio at Γ", "per cent of the infrared intensity at Γ, by the Born charges of every cell"], "by_wavenumber_per_cm": {"0 to 50": [1.7, 0.857, 5.7, 0.23, 0.1], "50 to 100": [6.9, 0.529, 13.6, 0.27, 0.6], "100 to 150": [8.4, 0.435, 13.5, 0.35, 1.4], "150 to 200": [9.0, 0.393, 12.8, 0.41, 3.0], "200 to 250": [9.3, 0.358, 11.6, 0.42, 5.3], "250 to 300": [8.9, 0.333, 9.8, 0.43, 8.1], "300 to 350": [7.7, 0.298, 7.3, 0.4, 9.5], "350 to 400": [6.8, 0.274, 5.5, 0.37, 7.2], "400 to 450": [6.5, 0.245, 4.4, 0.33, 8.3], "450 to 500": [6.1, 0.226, 3.5, 0.27, 9.0], "500 to 550": [4.4, 0.229, 2.4, 0.23, 7.3], "550 to 600": [4.2, 0.239, 2.1, 0.2, 8.8], "600 to 650": [3.6, 0.28, 1.9, 0.21, 7.6], "650 to 700": [3.8, 0.302, 2.0, 0.22, 9.0], "700 to 750": [2.9, 0.298, 1.3, 0.21, 5.3], "750 to 800": [2.2, 0.337, 1.0, 0.23, 2.7], "800 to 850": [2.2, 0.322, 0.9, 0.2, 2.7], "850 to 900": [2.4, 0.241, 0.6, 0.15, 1.5], "900 to 950": [2.1, 0.166, 0.3, 0.12, 1.9], "950 to 1000": [0.9, 0.091, 0.1, 0.06, 0.6]}}, "dielectric_response": {"method": "Perturbation theory in r²SCAN+rVV10 by our DFT code, on a shifted 2×2×2 mesh, with the ions' part from the harmonic modes at Γ. One soft mode can dominate that part in a cell, so these are medians over every cell.", "known_error": "These weren't themselves checked against measurements. In 356 oxide cells both constants were a median 2% above those of a method in VASP, whose static constant erred by about 25% against measured oxides. That one was 1.6 to 1.8 times too high for five of nine films with much La or Zr, and only 0.4 to 0.6 of the four highest measured constants, those of Nb₂O₅, SrTa₂O₆, LaLuO₃ and a bismuth borate.", "electronic_dielectric_constant": 4.42, "static_dielectric_constant": 20.4, "mean_born_charges_e": {"Ge": 4.0, "Nb": 5.84, "O": -2.44, "Ta": 5.98, "Zr": 5.47}}, "run_times": ["r²SCAN+rVV10 relaxation, perturbation theory with a field and Allen–Feldman sums in our DFT code, 6 runs (98 to 102 atoms): 512 to 682 s each on 16 vCPUs (AMD EPYC)."]}